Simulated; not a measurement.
{"formula": "Ba4Bi3ZnO12", "space_group": "Im-3m", "property": "orbital make-up of the electronic states", "method": {"name": "r²SCAN, with Löwdin's projections of the states", "program": "our DFT code", "known_error": "In our tests on 61 crystals, our DFT code and VASP agreed within 0.05 eV on a centre and 1 point on a share nine times in ten, but another choice of orbitals often changes a share by 10 to 60% of itself, and typically moves a centre by 0.1 eV, or by 0.3 for an early metal's d and 0.7 for a metal's p."}, "notes": ["Our DFT code projects the states on free atoms' orbitals, made orthogonal by Löwdin's method, and our own script averages over energy, so counts and shares are approximate.", "A shell's centre is the mean energy of the middle 80% of its filled states, over all its element's atoms, and its marks are the means around their 10% and 90% points. Its count includes its share of the bonds, so a formally empty shell has one too.", "What a shell has below the lowest energy that is counted, as in the 2s bands of N, O and F, is left out, so its count can be short.", "In our tests against measurement (in arXiv:1505.05245 and arXiv:2007.11150), r²SCAN put the d states of Zn and Cd 1.6 to 3.2 eV too high.", "Densities of states are of both spins, and are converged to about 5%, except beside narrow peaks and in dips. Those at the Fermi level are averaged over about 0.1 eV, so beside a steep edge they take in its tail.", "The rest of the states lies in shells that aren't named, such as most elements' outer s, or in no orbital, as between the atoms. Most metals' empty p shells aren't projected on, so their neighbours' counts and shares take in part of that weight.", "The empty d shell of Ba is projected on for the shares, and not for the counts.", "The d shell of Ba is wide enough to take in part of the neighbours' states, so its weight at the Fermi level can be too high.", "These states are calculated without spin–orbit coupling, which would split Ba 5p and Bi 6p."], "caution": "The crystal's structure or ground state is in some doubt; see the notes after the results.", "values": {"filled_shells": {"Ba 5p": {"electrons_per_atom": 5.9, "centre_eV": -12.16, "lower_mark_eV": -12.4, "upper_mark_eV": -11.7}, "Bi 6s": {"electrons_per_atom": 1.1, "centre_eV": -9.69, "lower_mark_eV": -11.5, "upper_mark_eV": -3.0}, "Bi 6p": {"electrons_per_atom": 1.1, "centre_eV": -5.38, "lower_mark_eV": -7.4, "upper_mark_eV": -3.1}, "Zn 3d": {"electrons_per_atom": 9.9, "centre_eV": -5.84, "lower_mark_eV": -6.4, "upper_mark_eV": -4.1}, "O 2p": {"electrons_per_atom": 5.1, "centre_eV": -3.11, "lower_mark_eV": -6.0, "upper_mark_eV": -1.8}}, "states_at_the_fermi_level_per_eV_per_atom": 0.068, "mean_states_per_eV_per_atom_in_ranges_from_the_fermi_level": {"−1.5 to 0 eV": 0.033, "−0.3 to 0 eV": 0.055, "0 to 0.3 eV": 0.084, "0 to 1.5 eV": 0.091}, "shares_at_the_fermi_level_percent": {"O 2p": 61, "Bi 6s": 26, "Bi 6p": 3, "Zn 3d": 1, "the rest": 9}, "states_at_the_fermi_level_per_eV_per_atom_of_its_element": {"Ba 5d": 0.002, "Bi 6s": 0.12, "Bi 6p": 0.014, "Zn 3d": 0.01, "O 2p": 0.069}}, "structure": {"cell": {"a": 8.498}, "sites": [["Ba", "8c", 0.25, 0.25, 0.25], ["Bi", "6b", 0, 0.5, 0.5], ["Zn", "2a", 0, 0, 0], ["O", "12d", 0.25, 0, 0.5], ["O", "12e", 0.2523, 0, 0]], "relaxed_in": "r²SCAN", "starting_structure": "a calculated one from the Alexandria database"}, "ground_state": {"method": "r²SCAN", "program": "our DFT code", "energy_above_hull_meV_per_atom": 0, "magnetic_order": "none"}, "notes_on_the_results": {"notes": ["Energies are from the Fermi level, and states are counted down to −12 eV, or −17 for Ba 5p, Bi 6s and Zn 3d. A shell may have gaps between its marks, so its centre is a mean and needn't be a level. Weight in a distant band can pull a mark far out, and the centre too.", "Within 1.5 eV of the Fermi level the density of states, per eV and atom and averaged over about 0.1 eV, is highest (0.23) at the lower end of that range. Within 1.5 eV of the Fermi level it is lowest (0.016) at −1.30 eV.", "The remaining notes are on the crystal's structure and ground state.", "By the formula's charges, its Bi has a partly filled s shell, so in the real crystal those ions may split into two valences and open a gap. In our tests BaBiO₃, SrBiO₃ and BiO₂ were metals with one Bi site, but had gaps in lower forms with two."]}, "run_times": {"this_property": ["Our DFT code, r²SCAN single point with density of states, 2 runs (20 atoms, 6×6×6 k-mesh, 11×11×11 k-mesh for the density of states): 17 s each on 16 vCPUs (AMD EPYC).", "Of these, the runs added for the analysis of the shells (methods run: r²SCAN) used 4.5 vCPU-minutes.", "Of these, the runs added for the analysis of the Fermi level (methods run: r²SCAN) used 4.5 vCPU-minutes.", "A calculation may also rest on runs that weren't added for it."]}}